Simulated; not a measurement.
{"formula": "K3Hg(NO2)4(NO3)", "space_group": "Pnma", "property": "effective masses", "method": {"name": "r²SCAN without spin–orbit coupling or phonons, as the bare bands' conductivity masses, averaged over each edge's carriers at 300 K", "program": "The DFT code and BoltzTraP2 26.3.1"}, "notes": ["A carrier's mass is the harmonic mean over directions.", "The distance to the next band is the least at one k-point, among the states within 0.1 eV of the edge.", "A density-of-states mass gives the effective density of states at 300 K, and can lie under the conductivity mass where a band isn't parabolic.", "Values are capped at 50 mₑ. A heavier mass is only rough, and the interpolation's noise can make it far too light.", "The remaining notes are on the crystal's structure and ground state.", "The gap in r²SCAN is typically 20 to 30% too narrow, by our tests."], "caution": "Some of these results are doubtful; see the notes after them.", "structure": {"cell": {"a": 12.07, "b": 10.631, "c": 9.317}, "sites": [["K", "4c", 0.0194, 0.25, 0.096], ["K", "8d", 0.1985, 0.502, 0.4401], ["Hg", "4c", 0.0928, 0.25, 0.6871], ["N", "4c", 0.2511, 0.25, 0.2399], ["N", "4c", 0.3409, 0.25, 0.6631], ["N", "4c", 0.4639, 0.25, 0.084], ["N", "8d", 0.0386, -0.0005, 0.7987], ["O", "4c", 0.0679, 0.25, 0.4232], ["O", "4c", 0.2977, 0.25, 0.3597], ["O", "4c", 0.4146, 0.25, 0.9669], ["O", "8d", 0.025, 0.0265, 0.67], ["O", "8d", 0.0798, 0.085, 0.8745], ["O", "8d", 0.2138, 0.6506, 0.1704], ["O", "8d", 0.2261, 0.1477, 0.1811]], "relaxed_in": "r²SCAN", "starting_structure": "a measured one from the Crystallography Open Database"}, "values": {"electron_mass_mₑ": 32, "electron_masses_by_direction_mₑ": {"along b": 19, "along c": 35, "along a": "over 50"}, "electron_density_of_states_mass_mₑ": 18, "effective_density_of_conduction_states_at_300_K_per_cm3": 1.9e+21, "conduction_bottom_at": "Γ", "distance_to_the_next_conduction_band_eV": 0.0, "hole_mass_mₑ": 12, "hole_masses_by_direction_mₑ": {"along a": 5.9, "along b": 21, "along c": 32}, "hole_density_of_states_mass_mₑ": 12, "effective_density_of_valence_states_at_300_K_per_cm3": 1e+21, "valence_top_at": "Γ", "distance_to_the_next_valence_band_eV": 0.0}, "ground_state": {"method": "r²SCAN", "program": "dft", "energy_above_hull_meV_per_atom": 107, "magnetic_order": "none"}, "notes_on_the_results": {"notes": ["Electrons, whose edge lies at Γ: 19.1 mₑ along b, 34.7 along c and 75 along a, with a harmonic mean of 31.8. Their density-of-states mass, with all bands and valleys, is 17.9 mₑ. At the edge's own wavevector, the next band lies 0.01 eV higher. Among the states within 0.1 eV of the edge, that vertical distance falls to zero.", "The interpolation failed our checks on a uniform k-mesh of 54 points, so these masses are from one of 144, with any finer points near the band edges."], "on_the_method": {"known_error": "We have no test on bands as narrow as its electrons' and holes', whose masses depend strongly on the functional, and whose real carriers often hop as small polarons."}}, "run_times": {"this_property": ["r²SCAN single point with band energies, 13 runs (80 atoms, 8 k-points): from 17 s (bands at 2 k-points) to 9.6 min (bands at 320 k-points) on 16 vCPUs, summing to 52 min.", "BoltzTraP2, band interpolation and Boltzmann transport, 2 runs (80 atoms, 30 bands): 5 s (178 irreducible k-points) and 26 s (517 irreducible k-points) on 4 vCPUs (AMD EPYC).", "Together these used 14 vCPU-hours."]}}